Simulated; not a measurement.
{"formula": "Eu", "space_group": "Im-3m", "property": "the elastic constants, and the bulk, shear and Young's moduli", "method": {"name": "small strains, starting from the crystal as relaxed in vdW-DF2", "program": "VASP 6.6.1", "run_in": "vdW-DF2", "as_run": ["VASP strained the relaxed crystal, in vdW-DF2."], "in_general": "The cell is strained slightly along each independent direction, its atoms are relaxed, and the elastic constants are read from the stresses, in the ground state's own method and magnetic order. The moduli are Hill's means for a dense polycrystal at 0 K. They say how a perfect crystal gives at first, and nothing of when it yields or breaks. Our DFT code, VASP or ABINIT gives the forces and stresses, and our own scripts fit the constants to them. Outside our DFT code they also relax the atoms, and they correct VASP's stress for its cutoff."}, "notes": ["VASP strained the relaxed crystal, in vdW-DF2."], "caution": "Some of these results are doubtful; see the notes after them.", "structure": {"cell": {"a": 4.429}, "sites": [["Eu", "2a", 0, 0, 0]], "relaxed_in": "vdW-DF2", "starting_structure": "a measured one from the Crystallography Open Database"}, "values": {"bulk_modulus_in_GPa": 15, "shear_modulus_in_GPa": 9, "Young's_modulus_in_GPa": 22}, "notes_on_the_results": {"notes": ["Elastic constants in GPa (atoms relaxed under strains of about 2%, averaged over magnetic domains): C₁₁ = 19.2, C₁₂ = 13.5, C₄₄ = 17.4.", "A polycrystal, by Hill's mean: bulk modulus 15.4 GPa, shear modulus 8.7 GPa, Young's modulus 21.9 GPa, Poisson's ratio 0.26. The crystal is so anisotropic that the mean is only a rough guide, since Reuss's and Voigt's bounds put the shear modulus between 5.7 and 11.6 GPa."]}, "run_times": {"this_calculation": ["The learned potential PET-OMat, finite-difference Hessian to precondition DFT's relaxation, 7 runs (4 atoms): 8 to 9 s each on 4 vCPUs (AMD EPYC), summing to 58 s.", "VASP, vdW-DF2 relaxation in a fixed cell for the elastic constants, 7 runs (4 atoms, 2,166 k-points, spin-polarised): from 39 min to 1.8 h (both of those: 2 steps) on 16 vCPUs, summing to 8.0 h.", "Together these used 128 vCPU-hours."]}}